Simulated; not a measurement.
{"material": "amorphous SiO₂/largely crystalline HfO₂ with an oxide layer of 50% Gd and 50% Sm, at 3.6×10¹⁴ cations/cm²", "family": "thinner and thicker dipole layers between amorphous silica and largely crystalline hafnia", "design": {"dopant": "Sm", "codopant": "Gd", "share": 50, "cations": 4}, "added_cations_1e14_per_cm2": {"Gd": 1.81, "Sm": 1.81}, "method": "Learned potentials made this structure. NEP89 quenched the two films, and PET-MAD relaxed them, and then, with every mass set to 25 u, melted the middle of the stack at 5000 K, held it at 3200 K for 4.5 ps, cooled it to 1400 K in 9 ps and then to 100 K, and relaxed it. r²SCAN in VASP at 420 eV (PAW, Γ point, dipole correction) then relaxed it for up to 12 steps, towards 0.12 eV/Å. Atoms tagged 0 stayed where the potentials put them, and those tagged 2 moved as one body. A threshold shift is the vacuum step of a blank, which is the same stack with a layer of HfO₂, less this stack's. The learned potential is poor for open 4f shells, so it melted Y in place of Gd, and only the DFT relaxation tells the two apart. There Gd is trivalent, with its 4f electrons held in the core, so their levels are left out of the gap. The learned potential is poor for open 4f shells, so it melted Y in place of Sm, and only the DFT relaxation tells the two apart. There Sm is trivalent, with its 4f electrons held in the core, so their levels are left out of the gap. Our DFT code has no PAW file of Eu, Gd or Yb with 4f in the core, so VASP calculated these cells. The undoped ones are our DFT code's. The blank's layer has as many cations as this one. What HSE06 adds to the blank is taken from a blank with eight. No cell was tested for whether bonds still join the silica to the hafnia.", "check_against_measurements": "At this dose the method failed its check. With La, Al and Y, mean shifts from the blank were 0.165 V off, where predicting no shift gives 0.166, though the three came out in the measured order. From the stack with no layer, which wasn't the check's zero, they were 0.05 V off. The measured values were interpolated or scaled from other doses, and the other elements and quantities are unchecked at this one. Measured with Gd alone, in other stacks: about −0.35 V from a cap of unknown dose, though +0.11 V without the gate's silicon overlayer (Caraveo-Frescas et al., Applied Physics Letters, 2012). No measured shift was compared for Sm.", "limits": "There is no silicon channel, gate metal or fixed charge, and the layer was put at the interface by hand. The potentials have no explicit long-range electrostatics. PET-MAD's energies favour large dipoles more than r²SCAN's do, so it probably exaggerates differences between layers. The slab's free faces can set its gap. The melt's height is fixed by an assumed volume for each oxide, which the added thickness mostly repeats.", "note": "This is one small glass. Its step scatters from glass to glass by 0.6 to 1.2 V, depending on the layer, so only the mean of many is a prediction. A state's shares are of its weight inside VASP's PAW spheres, and another division would give other shares.", "caution": "Some of these results are doubtful; see the notes after them.", "zero_of_the_shifts": "The blank only adds HfO₂ to HfO₂, which should shift nothing, yet its vacuum step lies 0.21 ± 0.05 V from that of the stack with no layer, for an unknown cause. So the zero of these shifts is unsure by about that much, and those from the blank were mostly more negative than the measured ones.", "threshold_shift_of_all_cells_V": {"mean": -0.301, "standard_error": 0.076, "cells": 128, "mean_from_the_stack_with_no_layer": -0.088}, "r2SCAN": {"vacuum_step_hafnia_less_silica_eV": -1.683, "slab_gap_eV": 4.541, "highest_filled_state_shares": {"O": 0.96, "Si": 0.01, "Hf": 0.01, "Gd": 0.0, "Sm": 0.02}, "lowest_empty_state_shares": {"O": 0.17, "Si": 0.0, "Hf": 0.82, "Gd": 0.0, "Sm": 0.0}, "threshold_shift_V": -0.688, "largest_force_left_eV_per_angstrom": 0.31, "dopants": {"Gd": {"effective_coordination_number": 4.62, "oxygen_bond_angstrom": 2.265, "share_of_its_oxygens_on_Si": 0.64, "share_of_its_oxygens_on_Hf": 0.55}, "Sm": {"effective_coordination_number": 6.4, "oxygen_bond_angstrom": 2.405, "share_of_its_oxygens_on_Si": 0.67, "share_of_its_oxygens_on_Hf": 0.75}}, "Si_O_Si_bridges": 39, "oxygens_on_one_Si": 18, "O_O_bonds": 0}, "structure_from_the_learned_potentials": {"cell_angstrom": [10.5, 10.5, 28.0], "elements": "O O Si O Si Si Si O O O O Si O O O O O O O Si O Si O Si O Si Si O O Si O Si O O O O O Si O O Si O Si Si O O Si O O O O Si Si O O O Si O Si O O O O O O O O Si O Si Si O O O O O Hf O O Hf Hf Hf O O Hf O O O O O Hf O O Hf Hf Hf Hf O O O O O Hf O Hf O O O Hf O O O O O O O Hf Hf Hf Hf Hf O Hf Hf O O O O O O Hf O O Hf O O O Hf O O Hf O O O Gd O O O Gd Sm O O O Sm", "tags": "1010111001001001011010101001001001000011101110100000010011100111011000101121211111112112222112121211112112212112222211111121211111112111122111111111111111", "positions_angstrom": [[3.327, 1.397, 9.846], [4.858, 1.587, 7.47], [4.841, 6.655, 9.32], [4.294, 5.002, 6.548], [0.508, 3.27, 11.307], [3.913, 0.698, 11.156], [1.393, 0.898, 12.838], [9.667, 4.363, 5.953], [8.791, 8.791, 8.096], [0.818, 1.703, 11.518], [9.619, 6.216, 7.616], [8.195, 3.984, 6.573], [6.061, 6.03, 13.956], [8.882, 0.385, 5.001], [7.023, 5.058, 6.217], [9.251, 1.009, 9.284], [2.601, 3.229, 5.737], [2.907, 0.99, 18.408], [7.344, 2.196, 10.203], [2.325, 1.642, 5.837], [2.55, 5.509, 14.482], [7.65, 1.052, 5.847], [2.762, 6.721, 12.079], [9.894, 7.629, 8.352], [3.448, 8.467, 14.429], [5.708, 5.776, 6.805], [1.197, 8.036, 6.076], [10.44, 5.239, 15.236], [0.794, 8.129, 7.674], [0.125, 5.529, 6.522], [5.69, 7.555, 10.375], [8.999, 10.402, 8.102], [2.305, 1.253, 7.441], [7.502, 5.061, 16.558], [0.942, 1.291, 5.095], [7.701, 0.554, 7.399], [5.988, 5.991, 8.393], [3.509, 1.893, 8.347], [4.337, 9.701, 10.72], [6.87, 10.031, 11.164], [3.103, 5.275, 11.389], [0.524, 9.231, 5.224], [5.633, 8.901, 11.244], [6.487, 9.249, 16.932], [10.126, 3.759, 12.612], [8.339, 3.732, 8.17], [1.182, 6.246, 15.066], [3.242, 3.494, 8.357], [4.696, 9.592, 6.913], [5.389, 7.23, 6.143], [7.774, 2.646, 5.794], [4.857, 0.524, 6.212], [4.173, 8.086, 6.821], [9.124, 6.216, 12.719], [3.883, 7.493, 8.315], [3.593, 0.827, 5.228], [8.704, 2.591, 9.366], [0.738, 7.566, 14.24], [8.73, 4.639, 12.659], [1.544, 5.079, 7.182], [6.196, 0.616, 5.314], [5.234, 1.548, 11.6], [3.851, 5.574, 9.985], [9.936, 3.39, 10.093], [0.556, 6.672, 5.456], [7.48, 1.39, 12.84], [1.824, 4.251, 11.197], [10.387, 0.167, 5.581], [2.803, 8.039, 5.96], [2.924, 4.26, 6.952], [6.831, 1.223, 11.384], [10.269, 0.291, 7.192], [2.54, 2.759, 20.287], [8.45, 0.866, 20.114], [6.047, 4.508, 21.175], [2.094, 3.133, 16.348], [1.772, 6.255, 22.152], [5.042, 6.28, 19.433], [0.57, 10.03, 13.211], [1.524, 6.417, 18.536], [5.88, 6.029, 17.335], [1.316, 9.884, 18.538], [7.438, 4.336, 11.758], [8.434, 8.052, 20.236], [9.457, 1.006, 21.93], [7.237, 9.34, 18.402], [8.824, 8.796, 13.846], [6.045, 1.008, 21.182], [8.243, 2.756, 22.276], [3.102, 8.007, 22.113], [6.935, 6.261, 20.557], [2.421, 4.57, 18.613], [8.126, 4.236, 14.142], [1.772, 9.752, 22.155], [4.027, 8.053, 20.284], [6.935, 2.757, 20.557], [1.754, 2.644, 18.261], [8.241, 6.25, 22.272], [7.512, 6.359, 18.633], [4.357, 6.488, 16.009], [4.975, 2.756, 19.745], [10.073, 5.918, 18.214], [9.459, 4.507, 21.917], [10.105, 7.608, 9.981], [3.664, 4.291, 15.867], [3.098, 1.004, 22.103], [0.02, 2.748, 21.214], [6.818, 7.725, 16.361], [6.935, 9.758, 20.56], [8.431, 4.505, 20.166], [2.626, 6.32, 20.344], [8.24, 9.752, 22.283], [0.02, 6.254, 21.216], [0.019, 9.752, 21.225], [6.044, 8.008, 21.184], [0.732, 4.501, 22.99], [3.962, 4.468, 20.2], [4.009, 1.01, 20.248], [9.102, 7.904, 18.255], [8.646, 4.477, 18.088], [6.054, 4.186, 13.298], [7.658, 2.679, 18.526], [9.457, 8.007, 21.925], [3.296, 8.348, 16.37], [3.1, 4.508, 22.102], [2.975, 8.006, 18.439], [0.419, 1.228, 18.86], [2.498, 9.743, 20.298], [7.088, 10.361, 15.945], [4.923, 3.38, 14.737], [4.172, 6.884, 13.614], [4.966, 9.776, 19.782], [0.732, 1.006, 22.999], [9.1, 1.22, 17.95], [1.585, 9.54, 16.514], [2.92, 0.558, 12.39], [1.757, 6.73, 16.544], [1.771, 2.753, 22.15], [0.731, 8.001, 22.997], [4.88, 9.328, 16.977], [10.335, 9.475, 15.23], [1.358, 1.903, 14.059], [9.716, 0.877, 15.867], [4.855, 4.358, 17.451], [7.065, 9.996, 13.836], [0.487, 8.073, 19.101], [9.499, 7.92, 16.255], [10.054, 3.103, 17.454], [10.442, 2.984, 15.106], [8.325, 6.512, 14.904], [5.578, 8.488, 12.812], [9.771, 9.812, 17.962], [4.31, 4.76, 12.379], [10.37, 7.928, 12.152]]}, "structure_after_r2SCAN": {"cell_angstrom": [10.5, 10.5, 28.0], "elements": "O O Si O Si Si Si O O O O Si O O O O O O O Si O Si O Si O Si Si O O Si O Si O O O O O Si O O Si O Si Si O O Si O O O O Si Si O O O Si O Si O O O O O O O O Si O Si Si O O O O O Hf O O Hf Hf Hf O O Hf O O O O O Hf O O Hf Hf Hf Hf O O O O O Hf O Hf O O O Hf O O O O O O O Hf Hf Hf Hf Hf O Hf Hf O O O O O O Hf O O Hf O O O Hf O O Hf O O O Gd O O O Gd Sm O O O Sm", "tags": "1010111001001001011010101001001001000011101110100000010011100111011000101121211111112112222112121211112112212112222211111121211111112111122111111111111111", "positions_angstrom": [[3.32, 1.43, 9.856], [4.858, 1.587, 7.47], [4.859, 6.691, 9.333], [4.294, 5.002, 6.548], [0.475, 3.348, 11.315], [3.884, 0.768, 11.192], [1.352, 0.971, 12.879], [9.667, 4.363, 5.953], [8.791, 8.791, 8.096], [0.809, 1.794, 11.561], [9.619, 6.216, 7.616], [8.195, 3.984, 6.573], [6.008, 6.194, 14.015], [8.882, 0.385, 5.001], [7.023, 5.058, 6.217], [9.24, 1.014, 9.291], [2.601, 3.229, 5.737], [2.703, 1.154, 18.454], [7.366, 2.251, 10.243], [2.325, 1.642, 5.837], [2.384, 5.601, 14.503], [7.65, 1.052, 5.847], [2.515, 6.856, 12.1], [9.894, 7.629, 8.352], [3.261, 8.573, 14.458], [5.708, 5.776, 6.805], [1.197, 8.036, 6.076], [10.302, 5.338, 15.332], [0.794, 8.129, 7.674], [0.125, 5.529, 6.522], [5.693, 7.641, 10.363], [8.999, 10.402, 8.102], [2.305, 1.253, 7.441], [7.316, 5.211, 16.588], [0.942, 1.291, 5.095], [7.701, 0.554, 7.399], [5.988, 5.991, 8.393], [3.509, 1.893, 8.347], [4.282, 9.759, 10.772], [6.813, 10.102, 11.212], [3.012, 5.429, 11.438], [0.524, 9.231, 5.224], [5.589, 8.963, 11.274], [6.275, 9.425, 17.004], [10.041, 3.832, 12.589], [8.339, 3.732, 8.17], [1.051, 6.326, 15.154], [3.242, 3.494, 8.357], [4.696, 9.592, 6.913], [5.389, 7.23, 6.143], [7.774, 2.646, 5.794], [4.857, 0.524, 6.212], [4.173, 8.086, 6.821], [9.145, 6.309, 12.694], [3.883, 7.493, 8.315], [3.593, 0.827, 5.228], [8.71, 2.606, 9.366], [0.572, 7.67, 14.397], [8.67, 4.755, 12.646], [1.544, 5.079, 7.182], [6.196, 0.616, 5.314], [5.212, 1.617, 11.62], [3.833, 5.681, 10.064], [9.95, 3.418, 10.064], [0.556, 6.672, 5.456], [7.459, 1.485, 12.878], [1.785, 4.345, 11.235], [10.387, 0.167, 5.581], [2.803, 8.039, 5.96], [2.924, 4.26, 6.952], [6.816, 1.296, 11.42], [10.269, 0.291, 7.192], [2.334, 2.917, 20.322], [8.227, 1.046, 20.156], [5.831, 4.675, 21.194], [1.956, 3.28, 16.391], [1.556, 6.421, 22.17], [4.845, 6.44, 19.46], [0.554, 10.072, 13.196], [1.343, 6.564, 18.595], [5.721, 6.199, 17.331], [1.094, 10.054, 18.611], [7.338, 4.476, 11.785], [8.216, 8.195, 20.272], [9.242, 1.172, 21.948], [7.003, 9.492, 18.479], [8.678, 8.992, 13.993], [5.83, 1.174, 21.201], [8.028, 2.922, 22.295], [2.886, 8.173, 22.132], [6.719, 6.427, 20.575], [2.228, 4.722, 18.663], [8.062, 4.341, 14.138], [1.557, 9.918, 22.174], [3.824, 8.217, 20.311], [6.72, 2.923, 20.576], [1.574, 2.802, 18.29], [8.025, 6.417, 22.291], [7.315, 6.506, 18.661], [4.231, 6.618, 15.932], [4.762, 2.925, 19.781], [9.893, 6.069, 18.243], [9.243, 4.673, 21.936], [10.148, 7.58, 9.951], [3.518, 4.414, 15.877], [2.882, 1.17, 22.122], [-0.195, 2.914, 21.232], [6.655, 7.919, 16.414], [6.72, 9.924, 20.579], [8.224, 4.678, 20.194], [2.428, 6.478, 20.388], [8.025, 9.918, 22.301], [-0.196, 6.42, 21.235], [-0.196, 9.918, 21.244], [5.829, 8.174, 21.202], [0.517, 4.668, 23.008], [3.755, 4.636, 20.239], [3.798, 1.18, 20.283], [8.932, 8.061, 18.312], [8.464, 4.635, 18.118], [6.003, 4.373, 13.359], [7.468, 2.851, 18.573], [9.242, 8.173, 21.944], [3.074, 8.494, 16.403], [2.884, 4.674, 22.12], [2.805, 8.125, 18.469], [0.228, 1.411, 18.881], [2.289, 9.903, 20.328], [6.861, 10.588, 16.068], [4.815, 3.569, 14.736], [4.09, 7.006, 13.715], [4.749, 9.943, 19.828], [0.516, 1.173, 23.017], [8.905, 1.373, 18.007], [1.396, 9.675, 16.601], [2.894, 0.674, 12.439], [1.66, 6.81, 16.611], [1.555, 2.92, 22.168], [0.515, 8.167, 23.016], [4.663, 9.44, 17.014], [10.217, 9.617, 15.21], [1.226, 1.927, 14.134], [9.557, 0.952, 15.959], [4.666, 4.552, 17.468], [6.893, 10.15, 13.944], [0.316, 8.213, 19.139], [9.391, 8.169, 16.375], [9.852, 3.258, 17.49], [10.255, 3.065, 15.136], [8.283, 6.72, 14.91], [5.466, 8.552, 12.845], [9.541, 9.984, 18.198], [4.224, 5.052, 12.488], [10.698, 7.89, 12.076]]}, "notes_on_the_results": {"known_limit": "Where our DFT code holds a lanthanide's 4f shell in the core, it uses pslibrary's PAW files with an added f projector. That projector was set by agreement with VASP, so a repeat in VASP isn't wholly independent. "}, "run_times": ["melt and quench of 2 cells with the learned potential PET-MAD, 64 runs (154 atoms): 2,703 to 4,880 s each on 4 vCPUs (AMD EPYC).", "r²SCAN relaxation in VASP, 128 runs (154 atoms): 825 to 3,685 s each on 16 vCPUs (AMD EPYC, Intel Xeon).", "HSE06 single point in VASP, 4 runs (154 atoms): 1,452 to 1,565 s each on 16 vCPUs (AMD EPYC)."]}